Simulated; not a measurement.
{"subject": "A step of wet etching: the Al–O bond of [Al(OH)₃–OSi(OH)₃]⁻, attacked in water by OH⁻, with 3 further water molecules", "context": "The cluster is a free molecule that stands for one site of a silicate of Al, with no lattice to hold it. A metal starts with at most four neighbours here, fewer than it has in many solids, and so may react far more easily than its film. Its levels include its uptake of water, which is taken to be fast, so they aren't like for like with a nonmetal's. It can take up only the case's own few waters, which it shares with any second metal, so it may still have too few. The etchant is met in TMAH, KOH and ammonia baths. Clusters and etchants are crossed systematically, so this needn't be a workable etch, and one step's rate isn't a film's etch rate.", "cluster_smiles": "O[Si](O)(O)[O:2][Al-:1]([OH])([OH])[OH]", "etchant_smiles": "[OH-:3]", "numbered_atoms": "1 is the centre, 2 leaves it, and 3 or an atom like it attacks. Protons on N, O, S and halogens are free to move, so the names are of the starting forms.", "total_charge": -2, "method": {"search": "A learned potential (OrbMol-v2), with a correction for the solvent that we fitted to DFT, searched at random for the complexes, intermediates and saddles, with protons passing directly or by way of the other molecules. It kept only paths on which the named etchant breaks the named bond, though a water may bind the centre too, and which leave the cluster's other bonds whole. So an attack by another of the molecules, on another bond or on a capping group may be faster. It also left out structures with a further bridge to a metal, which can be much lower. Most of that search ran on a quicker network that we taught to copy the potential, which then refined the lowest. A second search tried more of the waters on each metal, and other ways of sharing them and their protons, at the minima and saddles of the likelier paths, and a third did so again at those that then seemed to decide the barrier. DFT converged those that seemed clearly lower, and ωB97M-V chose among them. B3LYP-D4 binds each of a metal's ligands about 10 kJ/mol more weakly than ωB97M-V. That, and its liking for H₃O⁺, were then allowed for in choosing those forms, the paths and the side wells. All structures are closed shells, so no path by way of radicals, or of the solid's own electrons and holes, was searched.", "structures_and_vibrations": "B3LYP-D4 in PySCF, in a C-PCM continuum of water with SMD's radii (but at least 2 Å for metals), then converged the lowest candidates, followed each saddle downhill to both its ends by relaxations in short steps, and gave the vibrations, by differences of its forces. Its basis is def2-SVP on H to F, and def2-TZVP on heavier atoms without the main groups' f functions, with diffuse functions on N, chalcogens and halogens. Every structure, vibration and energy here is from DFT or beyond. ", "energies": "Final energies are single points by PySCF, in the def2-TZVPD basis with density fitting, in SMD's continuum of water at 25 °C, with SMD18's radii for Br and I and at least 2 Å for each metal. Elements past Kr have def2's scalar-relativistic core potentials, and there is no other relativity, no spin–orbit coupling and no counterpoise correction. The second continuum is C-PCM, with 1.2 times the van der Waals radii (1.32 Å for H, and at least 2.4 Å for metals) and no surface tensions. The values in a vacuum are on the same structures. There most ions with two or more negative charges don't bind their last electrons, which only the basis holds in. CCSD(T) is a composite estimate of its basis limit in a vacuum, with ωB97M-V's solvation energy added: Hartree–Fock in quadruple zeta, MP2's correlation extrapolated from triple and quadruple zeta (both by PySCF), and Psi4's DLPNO-CCSD(T) less its local MP2 in triple zeta, with its normal cut-offs, but for a tight one on pairs and looser ones on triples. The bases are jun-cc-pV(n+d)Z for H, B to F and Al to Cl, cc-pwCVnZ for the d block, and aug-cc-pwCVnZ less its highest diffuse shell for the heavier p block, with core potentials from Cu on. The d block's outer cores and the heavier p block's d shells are correlated, and other cores are frozen. On 14 small reactions of ours, the local approximation was 0.014 eV (0.6% of their mean size) from canonical CCSD(T) on average, and at most 0.04 eV (3%), and bound every complex a little too weakly.", "charges_and_bond_orders": "Charges, Wiberg's bond orders (both in intrinsic atomic orbitals) and frontier levels are ωB97M-V's in SMD. Atoms are numbered by their lines in that point's own structure, and angles are in degrees.", "free_energies": "A free energy adds to each method's energy the zero-point and thermal terms of a rigid rotor and harmonic oscillator, with Grimme's free-rotor entropy for soft modes, at 1 mol/L. Each state is the lowest arrangement that was found for it, with no symmetry number or entropy of conformers, so values are for one bond. Changes of conformer and of hydrogen bonds, the moves of protons away from an intermediate's centre or within the reactants' and products' complexes, and a metal's uptake of water are all taken to be fast.", "barriers_and_rates": "The barrier is the largest rise in free energy along the path, from the separate reactants, their complex, or any intermediate that is reached before that rise's top. B3LYP-D4, with estimated thermal terms, judges which minima off the path are so reached. But where such a minimum seemed deep enough to raise the barrier, and its way in lay within about 30 kJ/mol of that top, ωB97M-V at 25 °C settles it for all methods. Every method's barrier is along the path that is lowest by ωB97M-V, which needn't be its own lowest. Rates are Eyring's, with no tunnelling or recrossing. The continuum is that of pure water at 25 °C at every temperature, which is a rough stand-in for a hot or concentrated bath, and its own entropy is counted in the energy. Bringing molecules together costs a gas's entropy here, so a barrier from the separate reactants probably grows too fast with temperature, by roughly 15 kJ/mol in 100 K, and these rates give no reliable activation energy."}, "known_errors": "These calculations missed their check against measurements, in every method. On 31 measured rates of molecules in water, ωB97M-V's barriers are 13 kJ/mol (17%) off on average, which is over a hundredfold in rate. It orders 49 of 53 clearly different pairs of molecules' rates rightly, but its differences are about as far off as the measured ones are large. Against 19 etch rates of Si, Ge and their compounds, each taken as one site's barrier, it's 27 kJ/mol (30%) off, and orders only 16 of 21 clear pairs rightly, so it doesn't predict selectivities. Its 22 activation energies are 30 kJ/mol (51%) too low on average. No molecule tested an oxidation, fluoride's attack on Si, or any bond of Si or Ge but Si–O, and nothing tested HfO₂, ZrO₂, a low-k film or any III–V compound but AlN. For metals, ωB97M-V's barriers are 15 kJ/mol (29%) too low on average for eight exchanges on dissolved Al and Ga. Against nine etch rates of metals' oxides they are 44 (54%) too low, and order only 8 of 14 clear pairs rightly. Water's own path also runs in such a bath, so a barrier above water's doesn't mean that this etchant slows the step. In our own tests, three new searches in place of the one, with an earlier and less thorough way of following them up, moved 102 barriers by 4 kJ/mol (6%) on average, 13 of them by over 10, and by at most 26. Converging and vibrating the structures again in a triple-zeta basis on every atom moved 21 smaller cases' barriers by 1.2 kJ/mol (1.4%) on average, and by at most 4. The forces leave out the grid's response. Adding it, on a finer grid, moved 34 structures' free energies by 0.3 kJ/mol on average (0.4% of a typical barrier), and by at most 3.", "separate_reactants": {"about": "The zero of every level is the cluster alone at 1 mol/L, and the etchant together with its waters at 1 mol/L, each in the continuum. Its metal has taken up no more water there, so the other levels include any that it then binds.", "cluster": {"centre": "Al2", "centre's_charge": 1.51, "centre's_neighbours": [{"atoms": "Al2–O5", "group": "O(Si), which leaves", "length_ang": 1.773, "bond_order": 0.53, "charge": -1.09, "hydrogen_bonds_accepted": 0}, {"atoms": "Al2–O1", "group": "OH", "length_ang": 1.759, "bond_order": 0.62, "charge": -1.0, "hydrogen_bonds_accepted": 0, "angle_from_the_leaving_atom": 112}, {"atoms": "Al2–O3", "group": "OH", "length_ang": 1.759, "bond_order": 0.62, "charge": -1.0, "hydrogen_bonds_accepted": 0, "angle_from_the_leaving_atom": 113}, {"atoms": "Al2–O4", "group": "OH", "length_ang": 1.779, "bond_order": 0.57, "charge": -0.96, "hydrogen_bonds_accepted": 1, "angle_from_the_leaving_atom": 101}], "highest_filled_eV": -10.406, "lowest_empty_eV": 0.567}, "etchant_with_its_waters": {"molecules": "OH⁻ + 3 H₂O", "highest_filled_eV": -9.85}}, "mechanism": "hydrolysis, in which the metal's uptake of water isn't counted as a step of its own", "lowest_path_found": [{"point": "the reactants' complex", "molecules": "AlSiH₅O₇²⁻ + 4 H₂O", "free_energy_at_25_C_kJ_per_mol": {"ωB97M-V": -1.7, "PBE0-D3(BJ)": -2.2, "r²SCAN-D4": -8.6, "LC-ωPBE-D3(BJ)": 3.9, "ωB97M-V in C-PCM": -3.9}, "energy_without_thermal_terms_by_ωB97M-V_kJ_per_mol": -86.1, "centre": "Al6", "centre's_charge": 1.5, "centre's_neighbours": [{"atoms": "Al6–O5", "group": "O(Si), which leaves", "length_ang": 1.744, "bond_order": 0.59, "charge": -1.08, "hydrogen_bonds_accepted": 0}, {"atoms": "Al6–O7", "group": "OH", "length_ang": 1.784, "bond_order": 0.55, "charge": -0.93, "hydrogen_bonds_accepted": 2, "angle_from_the_leaving_atom": 107}, {"atoms": "Al6–O8", "group": "OH", "length_ang": 1.777, "bond_order": 0.57, "charge": -0.96, "hydrogen_bonds_accepted": 1, "angle_from_the_leaving_atom": 106}, {"atoms": "Al6–O9", "group": "OH", "length_ang": 1.763, "bond_order": 0.63, "charge": -0.99, "hydrogen_bonds_accepted": 0, "angle_from_the_leaving_atom": 113}]}, {"point": "saddle 1", "what": "Between the two ends of its descents, Al6–O5 breaks.", "unstable_mode_per_cm": "115i", "that_mode_mostly_changes": ["O5–Al6"], "free_energy_at_25_C_kJ_per_mol": {"ωB97M-V": 37.3, "PBE0-D3(BJ)": 43.1, "r²SCAN-D4": 33.3, "LC-ωPBE-D3(BJ)": 43.8, "ωB97M-V in C-PCM": 41.4}, "energy_without_thermal_terms_by_ωB97M-V_kJ_per_mol": -43.9, "centre": "Al6", "centre's_charge": 1.45, "centre's_neighbours": [{"atoms": "Al6–O5", "group": "O(Si), which leaves", "length_ang": 2.578, "bond_order": 0.16, "charge": -1.04, "hydrogen_bonds_accepted": 2}, {"atoms": "Al6–O7", "group": "OH", "length_ang": 1.77, "bond_order": 0.61, "charge": -1.0, "hydrogen_bonds_accepted": 0, "angle_from_the_leaving_atom": 78}, {"atoms": "Al6–O8", "group": "OH", "length_ang": 1.806, "bond_order": 0.51, "charge": -0.91, "hydrogen_bonds_accepted": 2, "angle_from_the_leaving_atom": 80}, {"atoms": "Al6–O9", "group": "OH", "length_ang": 1.802, "bond_order": 0.57, "charge": -1.01, "hydrogen_bonds_accepted": 0, "angle_from_the_leaving_atom": 177}, {"atoms": "Al6–O10", "group": "OH", "length_ang": 1.792, "bond_order": 0.55, "charge": -0.95, "hydrogen_bonds_accepted": 1, "angle_from_the_leaving_atom": 79}]}, {"point": "the products' complex", "molecules": "SiH₃O₄⁻ + AlH₄O₄⁻ + 3 H₂O", "free_energy_at_25_C_kJ_per_mol": {"ωB97M-V": 9.2, "PBE0-D3(BJ)": 8.8, "r²SCAN-D4": 2.8, "LC-ωPBE-D3(BJ)": 14.5, "ωB97M-V in C-PCM": 9.9}, "energy_without_thermal_terms_by_ωB97M-V_kJ_per_mol": -67.5, "centre": "Al6", "centre's_charge": 1.51, "centre's_neighbours": [{"atoms": "Al6–O5", "group": "OH(Si), which leaves", "length_ang": 3.88, "bond_order": 0, "charge": -0.96, "hydrogen_bonds_accepted": 0}, {"atoms": "Al6–O7", "group": "OH", "length_ang": 1.772, "bond_order": 0.57, "charge": -0.94, "hydrogen_bonds_accepted": 1}, {"atoms": "Al6–O8", "group": "OH", "length_ang": 1.773, "bond_order": 0.57, "charge": -0.94, "hydrogen_bonds_accepted": 1}, {"atoms": "Al6–O9", "group": "OH", "length_ang": 1.775, "bond_order": 0.55, "charge": -0.93, "hydrogen_bonds_accepted": 2}, {"atoms": "Al6–O13", "group": "OH", "length_ang": 1.76, "bond_order": 0.64, "charge": -0.99, "hydrogen_bonds_accepted": 0}]}], "barrier": {"at_25_C_kJ_per_mol": {"ωB97M-V": 39.0, "PBE0-D3(BJ)": 45.4, "r²SCAN-D4": 41.9, "LC-ωPBE-D3(BJ)": 43.8, "ωB97M-V in C-PCM": 45.3}, "range_over_the_methods_kJ_per_mol": 6.4, "that_range_as_percent_of_ωB97M-V's_barrier": 16, "by_ωB97M-V_it_runs": "from the reactants' complex to saddle 1", "its_parts_by_ωB97M-V_kJ_per_mol": {"energy_in_a_vacuum": 55.7, "the_continuum": -13.4, "zero_point_energy": -5.2, "thermal_enthalpy": -0.6, "minus_T_times_entropy": 2.6}, "the_same_rise_by_the_structures'_B3LYP-D4_kJ_per_mol": 51.6}, "rates": [{"celsius": 25, "barrier_by_ωB97M-V_kJ_per_mol": 39.0, "log10_of_the_rate_per_second_with_1_mol_per_L_of_etchant": {"ωB97M-V": 6.0, "PBE0-D3(BJ)": 4.8, "r²SCAN-D4": 5.5, "LC-ωPBE-D3(BJ)": 5.1, "ωB97M-V in C-PCM": 4.8}}, {"celsius": 80, "barrier_by_ωB97M-V_kJ_per_mol": 49.6, "log10_of_the_rate_per_second_with_1_mol_per_L_of_etchant": {"ωB97M-V": 5.5, "PBE0-D3(BJ)": 4.7, "r²SCAN-D4": 6.1, "LC-ωPBE-D3(BJ)": 4.6, "ωB97M-V in C-PCM": 4.9}}], "net_reaction": {"about": "That bond's reaction with the neutral reagent, between separate molecules in the continuum with no explicit water, each at 1 mol/L but for water, which is pure. Against eight measured equilibria, ωB97M-V's net reactions are 28 kJ/mol (109%) too favourable for the four in which HF replaces a borate's OH, and 6 (47%) off on average for the rest.", "smiles": "O + [OH][Al-]([OH])([OH])[O][Si](O)(O)O >> O[Si](O)(O)O + [OH][Al-]([OH])([OH])[OH]", "free_energy_at_25_C_kJ_per_mol": {"ωB97M-V": 23.9, "PBE0-D3(BJ)": 25.4, "r²SCAN-D4": 25.4, "LC-ωPBE-D3(BJ)": 24.9, "CCSD(T)": 24.9, "ωB97M-V in C-PCM": 31.6}, "energy_without_thermal_terms_by_ωB97M-V_kJ_per_mol": 47.0}, "starts_in_the_search": 11252, "doubts": ["With a charge of -2, the continuum's errors are likely to be much larger than usual."], "series": ["[M(OH)₃–OSi(OH)₃]⁻, in which what changes is the element M", "[Al(OH)₃–OSi(OH)₃]⁻ with each etchant"], "structures_ang": {"the separate cluster": ["O 1.105 -1.327 -2.375", "Al 0.993 -0.065 -1.155", "O 2.656 0.481 -0.985", "O -0.158 1.234 -1.548", "O 0.311 -0.672 0.365", "Si -0.845 -0.169 1.360", "O -0.302 0.356 2.824", "O -1.900 -1.383 1.733", "O -1.627 1.117 0.699", "H 0.286 -1.773 -2.626", "H 2.823 1.187 -0.347", "H 0.060 1.892 -2.220", "H 0.039 -0.305 3.444", "H -2.213 -1.940 1.004", "H -1.228 1.368 -0.175"], "the reactants' complex": ["O -0.820 1.290 0.949", "Si -1.035 -0.283 1.146", "O -2.335 -0.872 0.280", "O -1.450 -0.559 2.738", "O 0.273 -1.165 0.766", "Al 1.478 -1.513 -0.445", "O 2.130 0.055 -0.995", "O 0.644 -2.377 -1.754", "O 2.760 -2.569 0.146", "O -1.488 -0.786 -2.382", "O 1.813 1.884 1.111", "O -2.559 2.993 1.908", "O -0.127 1.556 -1.657", "H -0.450 1.557 -0.713", "H -2.166 -0.900 -0.691", "H -1.582 -1.485 2.990", "H 1.175 -2.658 -2.511", "H -1.891 2.322 1.554", "H 3.379 -2.194 0.788", "H 2.919 0.040 -1.553", "H 2.094 1.285 0.384", "H 0.831 1.721 1.134", "H -2.535 2.881 2.870", "H -1.065 0.095 -2.251", "H 0.742 1.099 -1.572", "H -0.735 -1.418 -2.243"], "saddle 1": ["O 1.117 1.251 -1.890", "Si 1.082 1.622 -0.273", "O 2.563 2.281 0.080", "O 0.052 2.880 0.029", "O 0.643 0.336 0.564", "Al -1.740 -0.384 -0.105", "O -1.307 -1.624 1.082", "O -0.908 -0.511 -1.703", "O -3.434 -0.847 -0.508", "O -2.045 1.291 0.453", "O 0.963 -2.531 -1.786", "O 2.205 -1.751 0.605", "O 0.226 0.717 3.143", "H 0.404 0.578 -2.051", "H 3.341 1.767 -0.179", "H -0.841 2.481 0.224", "H -0.407 -1.513 1.417", "H -1.530 -0.629 -2.434", "H -3.562 -1.765 -0.783", "H -2.962 1.572 0.338", "H 0.272 -1.825 -1.778", "H 1.484 -2.344 -0.973", "H 1.633 -0.915 0.599", "H 3.117 -1.434 0.526", "H -0.736 0.714 3.248", "H 0.369 0.581 2.157"], "the products' complex": ["O -1.331 0.754 0.990", "Si -1.336 -0.826 1.207", "O -1.568 -1.686 -0.188", "O -2.575 -1.311 2.208", "O 0.031 -1.403 1.938", "Al 2.037 -0.795 -1.327", "O 2.201 -1.323 0.357", "O 0.570 -1.663 -1.813", "O 1.783 0.960 -1.409", "O -3.370 2.112 1.949", "O -0.955 1.558 -1.567", "O 1.086 1.955 1.125", "O 3.443 -1.130 -2.332", "H 3.732 -2.050 -2.398", "H -0.794 -1.687 -0.816", "H -3.167 -0.603 2.501", "H 0.257 -1.505 -2.714", "H 0.188 1.526 1.152", "H 2.393 1.484 -1.944", "H 2.919 -0.917 0.862", "H 0.011 1.387 -1.628", "H -1.167 1.262 -0.641", "H 1.432 1.666 0.252", "H -2.594 1.599 1.564", "H 0.854 -1.378 1.376", "H -4.077 2.015 1.296"]}, "run_times": ["search by a learned potential (OrbMol-v2) plus a model of solvation (26 atoms): 932 s on 32 vCPUs (Intel Xeon).", "convergence of saddles, with the descents to their ends, by B3LYP-D4 in C-PCM water, in PySCF (26 atoms): 868 s on 8 vCPUs (Intel Xeon).", "relaxation of the lowest candidates by B3LYP-D4 in C-PCM water, in PySCF, 4 runs (15 to 26 atoms): 84 to 524 s each on 8 vCPUs (AMD EPYC).", "search by a learned potential (OrbMol-v2) plus a model of solvation, 5 runs (11 to 26 atoms): 147 to 778 s each on 16 vCPUs (AMD EPYC).", "vibrations by B3LYP-D4 in C-PCM water, in PySCF, 5 runs (15 to 26 atoms): 213 to 1,030 s each on 16 vCPUs (AMD EPYC, Intel Xeon).", "def2-TZVPD single points in PySCF, in four functionals in SMD water, and in ωB97M-V also in C-PCM and a vacuum, 4 runs (26 atoms): 546 to 750 s each on 8 vCPUs (AMD EPYC, Intel Xeon).", "relaxation of the lowest candidates by B3LYP-D4 in C-PCM water, in PySCF, 4 runs (3 to 11 atoms): 17 to 110 s each on 4 vCPUs (AMD EPYC).", "vibrations by B3LYP-D4 in C-PCM water, in PySCF, 4 runs (3 to 11 atoms): 7 to 126 s each on 4 vCPUs (AMD EPYC, Intel Xeon).", "search by a learned potential (OrbMol-v2) plus a model of solvation, 3 runs (3 to 9 atoms): 10 to 208 s each on 4 vCPUs (AMD EPYC).", "def2-TZVPD single points in PySCF, in four functionals in SMD water, and in ωB97M-V also in C-PCM and a vacuum, 5 runs (3 to 15 atoms): 18 to 252 s each on 4 vCPUs (AMD EPYC, Intel Xeon)."]}